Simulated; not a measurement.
{"formula": "Ta4CoNi", "space_group": "I422", "property": "Bader charges", "method": {"name": "r²SCAN, with Bader's analysis of the density", "program": "our DFT code", "known_error": "In our tests on over 100 crystals, our DFT code's and VASP's mean charges of an element differed by 0.01 e in the median, and by about 0.3 e at most, in perchlorates, where our DFT code's match a calculation with all the electrons."}, "notes": ["A Bader charge is not an oxidation state: in a salt it's usually smaller, and in an alloy it also counts how the atoms share the space.", "Our own script averages the atoms' charges, and gives any maximum of the density on a bond between two like atoms of a non-metal or metalloid to those atoms.", "Electrons between the atoms, as in an electride, count as an atom's unless the density has a maximum there.", "The values leave out spin–orbit coupling."], "structure": {"cell": {"a": 6.134, "c": 4.902}, "sites": [["Ta", "8j", 0.1602, 0.6602, 0.25], ["Co", "2a", 0, 0, 0], ["Ni", "2b", 0, 0, 0.5]], "relaxed_in": "r²SCAN", "starting_structure": "a calculated one from the Materials Project"}, "values": {"mean_charges_e": {"Ta": 0.65, "Co": -1.27, "Ni": -1.32}, "mean_basin_volumes_Å3": {"Ta": 16.0, "Co": 14.2, "Ni": 14.1}}, "ground_state": {"method": "r²SCAN", "program": "our DFT code", "energy_above_hull_meV_per_atom": 0, "magnetic_order": "none"}, "run_times": {"this_property": ["Our DFT code, r²SCAN single point with Bader charges (6 atoms, 10×10×10 k-mesh): 49 s on 4 vCPUs (AMD EPYC)."]}}